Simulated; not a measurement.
{"formula": "TiGeSi", "space_group": "C2/c", "property": "dilute substitutional solute", "of": {"solute": "As"}, "method": {"name": "r²SCAN supercell, relaxed in a fixed cell and corrected for its strain", "program": "dft", "known_error": "In pure non-magnetic metals, plain r²SCAN missed 22 measured heats of solution by 0.13 eV on average and up to 0.5, 32 changes of volume by 0.6 Å³ and up to 3.8, with transition metals' the worst, and 18 bindings with a vacancy by 0.07 eV and up to 0.2, and all three heats at saturation were 0.3 to 0.7 eV too high; no compound was checked."}, "notes": ["One atom of As took the place of one of Si or Ge or Ti in a supercell of 48 atoms that repeats every 9.8 Å, and the atoms were relaxed in the fixed cell. Each of three unlike sites was calculated.", "No site between the atoms was calculated. Each relaxation kept its starting symmetry, so a lower form with less would have been missed. Zero-point motion and the entropy of vibrations are left out."], "values": {"replaces": "Si", "heat_of_solution_from_its_element_eV": -0.45, "chemical_potential_of_the_replaced_atom_for_that_heat_from_its_element_eV": -0.27, "replaces_at_saturation": "Ge", "heat_of_solution_at_saturation_eV": 0.28, "change_of_volume_Å3_per_solute_atom": 2.3}, "structure": {"cell": {"a": 4.901, "b": 8.438, "c": 4.963, "beta": 119.43}, "sites": [["Ti", "4e", 0, 0.1237, 0.25], ["Ge", "4e", 0, 0.7927, 0.25], ["Si", "4e", 0, 0.4634, 0.25]], "relaxed_in": "r²SCAN", "starting_structure": "an ordered model of a disordered alloy, made by putting other elements into a structure from the Materials Project or the Crystallography Open Database and relaxing it with the learned potential PET-OMat"}, "ground_state": {"method": "r²SCAN", "program": "dft", "energy_above_hull_meV_per_atom": 96, "magnetic_order": "none"}, "notes_on_the_results": {"notes": ["Its heat of solution on Si is −0.45 eV, counted from black As (space group Cmce, not its usual form), so dissolving it gives off heat. That is for the growth of the host that favours the solute most, with a chemical potential, counted from the element at 0 K, of −0.27 eV for Si, in equilibrium with elemental Ge and solid Ti₅Ge₄ from the Materials Project. It would be −0.29 eV on Ge and 3.17 eV on Ti, in the growth that favours each. So those differences aren't site preferences. In a growth in which the host is poorest in Si, the As prefers the site of Si to that of Ge by 0.16 eV. In a growth in which the host is poorest in Ge, the As prefers the site of Si to that of Ge by 0.16 eV. In a growth in which the host is poorest in Ti, the As prefers the site of Ge to that of Si by 0.06 eV. At saturation the heat on Ge is 0.28 eV, with chemical potentials, counted from the elements at 0 K, of −0.58 eV for As and 0.00 eV for Ge, in equilibrium with elemental Ge, solid TiAs from the Materials Project and solid TiSi₂ from the Materials Project. The higher that is, the less dissolves. The host lies 96 meV per atom above its competing phases, which set the chemical potentials. Its own atoms' are on average that much higher, and one element's may be several times that, which would shift the heats.", "Relaxing moves the nearest atoms: 2 Si by 0.08 Å outwards on average; 5 Ti by 0.01 Å inwards on average; 3 Ge by 0.07 Å outwards on average. By the cell's stress and the host's bulk modulus, each atom of As would swell the crystal by 2.3 Å³, or 16% of a mean atom's volume. No moment was put on the solute.", "The remaining notes are on the crystal's structure and ground state.", "Another structure of this formula, one from Alexandria in space group Cmcm, lies 40 meV per atom below the crystal."]}, "run_times": {"this_property": ["Choice of a supercell: 3 s on 16 vCPUs (AMD EPYC).", "r²SCAN single point, 9 runs: from 8 s (6 atoms, 1,536 k-points) to 2.4 min (48 atoms, 192 k-points) on 16 vCPUs (AMD EPYC), summing to 9.8 min.", "r²SCAN relaxation in a fixed cell, 6 runs (48 atoms, 3×3×3 k-mesh): from 32 s (4 steps) to 69 s (8 steps) on 16 vCPUs (AMD EPYC), summing to 4.2 min.", "Together these used 3.7 vCPU-hours.", "Its runs, timed or not, include those on the perfect crystal, but not any shared ones behind its elements' energies and its competing phases."]}}